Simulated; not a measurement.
{"material": "amorphous Si₁₀Al₇Te₈₃ oxide", "nominal_atomic_percent": {"Al": 2.36, "O": 66.27, "Si": 3.37, "Te": 27.99}, "how_its_cells_were_made": "The learned potential PET-MAD-S 1.6 cooled 6 melts of about 99 atoms (starting temperature 2800 to 3100 K) at 62 to 67 K/ps, with its pressure corrected to DFT's, to 45% of their starting temperature, and then to 300 K in a few ps. VASP, in r²SCAN+rVV10 without spin, then relaxed each glass's atoms and volume at 0 K. Springs kept the hot anions from pairing. So fast a quench leaves more disorder than a real glass has, and the composition may really crystallise or unmix.", "cell": "Number 3 of 6. One cell's values scatter about the glass's.", "atoms_in_the_cell": {"Al": 2, "O": 65, "Si": 3, "Te": 28}, "structure": {"method": "A learned potential's quench, last relaxed in r²SCAN+rVV10 by our DFT code.", "cubic_cell_side_angstrom": 11.475, "positions_angstrom": {"Al": [[7.67, 0.05, 0.33], [9.87, 4.54, 8.98]], "O": [[6.29, 10.24, 4.28], [8.81, 9.47, 5.06], [0.54, 7.22, 10.93], [11.15, 5.61, 2.1], [1.11, 10.07, 6.49], [5.26, 7.97, 5.21], [10.7, 1.1, 6.5], [0.23, 0.99, 11.35], [9.45, 7.75, 0.51], [6.76, 5.79, 2.65], [2.68, 1.59, 2.45], [8.53, 0.0, 7.77], [3.1, 7.03, 6.23], [5.71, 10.8, 7.82], [9.13, 5.98, 8.44], [5.19, 2.12, 3.15], [9.08, 4.31, 3.5], [4.84, 1.47, 0.45], [10.12, 8.38, 9.31], [6.31, 2.77, 6.87], [1.99, 9.87, 3.76], [3.17, 5.57, 10.74], [10.75, 4.63, 10.55], [8.72, 3.37, 9.76], [2.92, 7.25, 2.03], [10.34, 7.23, 6.18], [9.4, 11.35, 0.6], [7.37, 9.62, 0.03], [1.11, 5.15, 6.02], [5.44, 8.0, 2.47], [6.28, 4.64, 8.82], [4.22, 10.32, 9.98], [2.3, 4.34, 2.27], [5.29, 5.63, 6.48], [11.41, 11.39, 4.28], [7.59, 1.96, 0.41], [10.68, 1.57, 2.2], [0.76, 2.7, 4.18], [3.85, 10.24, 5.58], [8.3, 8.32, 7.49], [3.49, 2.89, 9.8], [0.94, 7.29, 4.4], [7.67, 7.45, 9.91], [5.27, 7.25, 11.17], [4.47, 1.56, 5.62], [11.12, 11.29, 8.95], [8.67, 0.41, 3.9], [3.18, 7.97, 9.42], [0.6, 8.17, 1.76], [6.86, 11.36, 1.94], [3.05, 11.12, 0.79], [3.23, 3.44, 7.02], [4.19, 5.87, 4.02], [5.9, 4.11, 0.6], [10.6, 3.98, 7.53], [8.56, 4.7, 0.84], [2.67, 0.62, 7.37], [1.46, 9.89, 10.43], [9.4, 7.13, 3.66], [0.16, 10.57, 1.74], [1.54, 4.79, 8.64], [7.07, 0.31, 10.11], [0.76, 2.4, 9.17], [6.51, 3.82, 4.57], [5.51, 8.19, 8.42]], "Si": [[8.85, 7.49, 8.78], [10.84, 0.36, 1.12], [4.44, 6.55, 5.48]], "Te": [[6.06, 2.67, 10.94], [2.1, 3.99, 10.33], [6.21, 2.0, 4.88], [4.67, 6.28, 2.16], [7.93, 10.33, 3.2], [2.17, 11.23, 5.51], [4.64, 9.29, 3.98], [8.63, 7.67, 5.58], [1.3, 6.4, 1.23], [10.47, 5.59, 3.86], [10.37, 10.91, 7.18], [4.53, 6.57, 9.58], [10.52, 1.53, 4.14], [0.93, 3.56, 7.23], [7.4, 4.08, 2.4], [0.25, 9.39, 3.29], [3.07, 9.49, 11.31], [6.82, 4.61, 7.08], [1.2, 0.61, 9.74], [7.3, 10.44, 8.83], [2.56, 3.15, 3.62], [10.86, 8.7, 11.08], [4.34, 0.65, 2.07], [4.17, 9.46, 8.21], [4.14, 1.94, 7.56], [1.1, 7.06, 6.24], [7.49, 7.79, 0.28], [9.6, 3.37, 11.43]]}}, "density": {"method": "The volume that VASP's r²SCAN+rVV10 gave after the learned potential's quench.", "known_error": "It was 4% from the measured density (root mean square) in 45 oxide glasses and dense films.", "g_per_cm3": 5.22}, "thermal_conductivity": {"method": "Calculated by the harmonic theory of Allen and Feldman, in r²SCAN+rVV10 without spin, by our plane-wave PAW DFT code. That relaxed the cell's atoms again at its volume, to 0.003 eV/Å, and found its force constants by perturbation theory, at 500 eV and Γ. They were interpolated to 4×4×4 wavevectors, with the long-ranged forces of the Born charges. A mode's diffusivity sums its couplings to the others by the heat flux, and we gave that sum's delta function a Gaussian's standard deviation of 0.97 meV, which is four spacings of the lower half of the modes. The modes have Bose–Einstein statistics, and the structure is frozen at every temperature. Anharmonicity, the long free paths of sound waves, any electrons' heat and a film's interfaces are left out.", "known_error": "It usually reads low, and it failed its check on films. For about 55 bulk oxide glasses at room temperature, it gave a median 0.8 of the measured value, and 0.65 to 1.1 for eight in ten. About a quarter of those were measured as diffusivities, which we multiplied by our own heat capacities. For 19 oxide and nitride films the median was 0.8 too, but that range was 0.5 to 1.6, and it predicted the changes between one laboratory's films no better than assuming none. In–Zn and In–Ga–Zn oxides read 0.45 to 0.75, and no oxide of Hf or Zr could be checked. Other temperatures are nearly unchecked, and the cold values can be much lower still, as Si₃N₄'s was at 100 K.", "at_300_k_w_per_m_k": 0.535, "along_x_y_and_z_at_300_k_w_per_m_k": [0.562, 0.493, 0.55], "by_temperature_w_per_m_k": {"100 K": 0.314, "150 K": 0.401, "200 K": 0.461, "250 K": 0.504, "300 K": 0.535, "400 K": 0.575, "500 K": 0.598, "600 K": 0.612}}, "dielectric_response": {"method": "Perturbation theory in r²SCAN+rVV10 by our DFT code, on a shifted 2×2×2 mesh, with the ions' part from the harmonic modes at Γ. One soft mode can dominate that part in a cell.", "known_error": "These weren't themselves checked against measurements. In 356 oxide cells both constants were a median 2% above those of a method in VASP, whose static constant erred by about 25% against measured oxides. That one was 1.6 to 1.8 times too high for five of nine films with much La or Zr, and only 0.4 to 0.6 of the four highest measured constants, those of Nb₂O₅, SrTa₂O₆, LaLuO₃ and a bismuth borate.", "electronic_dielectric_constant": 4.32, "static_dielectric_constant": 20.1, "mean_born_charges_e": {"Al": 3.0, "O": -2.14, "Si": 3.77, "Te": 4.36}}, "run_times": ["r²SCAN+rVV10 relaxation, perturbation theory with a field and Allen–Feldman sums in our DFT code (98 atoms): 671 s on 16 vCPUs (AMD EPYC)."]}